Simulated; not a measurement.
{"material": "amorphous Al₂O₃ on Ga₂AsSb", "family": "amorphous insulators on silicon, germanium and other cubic channels", "design": {"channel": "Ga2AsSb", "host": "Al", "guest": null, "share": 0.2, "nitrogen": 0}, "what": "one periodic stack of amorphous Al₂O₃ and Ga₂AsSb(001), with two interfaces", "formula": "Al68Ga48As20O114Sb20", "method": "A stack is periodic, with two abrupt interfaces on Ga₂AsSb(001), and has no native oxide, interlayer, hydrogen or fixed charge. Both of the channel's faces end in Ga. The insulator has just enough extra anions to take the electrons of the faces' cut bonds. The channel is an unstrained, ordered cell of eight atoms, and not a random alloy. The insulator was melted and quenched between the faces by the learned potential PET-MAD, with every mass set to 25 u, under restraints that keep the channel whole, its back bonds free of anions, the anions apart and the film unpolarised. Then r²SCAN relaxed it for up to about eight steps at one k-point, with the channel's inner planes held, and lined up the two sides by the potentials at their atoms. The insulator's edges are medians over 6 cells of the glass alone, which PET-MAD quenched and r²SCAN relaxed. They are from PBE0 with 1/ε∞ of exact exchange, in one snapshot of PET-MAD's zero-point and 300 K vibrations. The channel's edges are HSE06's at r²SCAN's lattice, with the valence edge raised as spin–orbit coupling raises r²SCAN's. The code is our DFT code, but for the channel's lattice and spin–orbit shift and the glass's ε∞, which are VASP's.", "check_against_measurements": {"summary": "This method failed its check, against internal photoemission from one group on 12 channels and photoemission from seven groups on silicon. Between channels, a change in the insulator's conduction edge over the channel's valence edge was 0.68 eV off (root mean square), where 0.5 was allowed and predicting no change gives 0.70. A change of insulator was 0.69 eV off for electrons, against 0.64, and 0.87 for holes, against 0.92. Without silica, both were about twice as far off as predicting no change. Against internal photoemission, the conduction edges of insulators other than silica lay 0.5 eV too low on silicon, on average, and 0.5 eV too high on germanium. Barriers for holes were 0.7 eV too high on average, and Al₂O₃'s and HfO₂'s on silicon 0.9 to 2.3 eV too high. Nine of the alloy channels weren't compared, SiGe among them. The channel's gap, which the barrier for electrons subtracts, is unchecked, as are the density, the permittivity and the bonds.", "properties": {}}, "caveats": ["The potential feels no long-range field, and it sets where the ions near the interface end up, and so the interface's dipole. Melting eight pairs again in r²SCAN moved their mean barriers by up to 0.7 eV, and the standard errors leave that out.", "A stack has a gap if r²SCAN gives it over 0.3 eV at its one k-point. The others are averaged in, and the mean is unsound if they are the majority.", "By our own rule, a cell is partly crystallised if its cations' strongest Bragg peak is over half a perfect crystal's. Glassy ones have 0.15 to 0.4 of it, and some lie between.", "The hybrid's gaps of these glasses can miss those of real films by about 2 eV either way. Silica's is 9.9 eV against a measured 8.9 (Afanas'ev and Stesmans, 2000)."], "this_stack": {"electron_barrier_ev": 3.544, "hole_barrier_ev": 3.301, "r2scan_gap_at_one_k_point_ev": 0.958}, "mean_of_all_stacks": {"electron_barrier_ev": 2.647, "hole_barrier_ev": 4.198, "percent_with_a_gap": 100.0}, "partly_crystallised": false, "strongest_bragg_peak_of_the_cations": 0.215, "mean_atom_of_the_channel_faces": {"bonds_to_insulator_anions": 1.938, "bonds_to_insulator_cations": 0.25, "bonds_along_the_face": 0.0, "share_with_under_four_bonds": 0.188}, "largest_force_left_ev_angstrom": 0.124, "quench_ps": 14.4, "structure_from_learned_potential": {"lattice_angstrom": [[11.814, 0.0, 0.0], [0.0, 11.814, 0.0], [0.0, 0.0, 31.764]], "sites_fractional": [["Ga", 0.0634, 0.0387, 0.4763], ["Ga", 0.272, 0.2586, 0.4818], ["Ga", 0.0044, 0.4404, 0.465], ["Ga", 0.2104, 0.7625, 0.4687], ["Ga", 0.5314, 0.0258, 0.4626], ["Ga", 0.7337, 0.2472, 0.4554], ["Ga", 0.4684, 0.4884, 0.4557], ["Ga", 0.7753, 0.7877, 0.4698], ["As", 0.1458, 0.3598, 0.4196], ["Sb", 0.3733, 0.1299, 0.422], ["As", 0.1167, 0.8882, 0.4189], ["Sb", 0.354, 0.6402, 0.4168], ["As", 0.6214, 0.3866, 0.4165], ["Sb", 0.8904, 0.1231, 0.4198], ["As", 0.6422, 0.8861, 0.4182], ["Sb", 0.8796, 0.6166, 0.4289], ["Ga", 0.0135, 0.2507, 0.3718], ["Ga", 0.2433, 0.0023, 0.3734], ["Ga", 0.0065, 0.7491, 0.375], ["Ga", 0.2413, 0.5011, 0.371], ["Ga", 0.5072, 0.2488, 0.3728], ["Ga", 0.7498, 0.0093, 0.3709], ["Ga", 0.5117, 0.7542, 0.3742], ["Ga", 0.7444, 0.5065, 0.3729], ["As", 0.125, 0.125, 0.3254], ["Sb", 0.375, 0.375, 0.3254], ["As", 0.125, 0.625, 0.3254], ["Sb", 0.375, 0.875, 0.3254], ["As", 0.625, 0.125, 0.3254], ["Sb", 0.875, 0.375, 0.3254], ["As", 0.625, 0.625, 0.3254], ["Sb", 0.875, 0.875, 0.3254], ["Ga", 0.0087, 0.0, 0.2789], ["Ga", 0.2413, 0.25, 0.2789], ["Ga", 0.0087, 0.5, 0.2789], ["Ga", 0.2413, 0.75, 0.2789], ["Ga", 0.5087, 0.0, 0.2789], ["Ga", 0.7413, 0.25, 0.2789], ["Ga", 0.5087, 0.5, 0.2789], ["Ga", 0.7413, 0.75, 0.2789], ["As", 0.125, 0.375, 0.2324], ["Sb", 0.375, 0.125, 0.2324], ["As", 0.125, 0.875, 0.2324], ["Sb", 0.375, 0.625, 0.2324], ["As", 0.625, 0.375, 0.2324], ["Sb", 0.875, 0.125, 0.2324], ["As", 0.625, 0.875, 0.2324], ["Sb", 0.875, 0.625, 0.2324], ["Ga", 0.0087, 0.25, 0.186], ["Ga", 0.2413, 0.0, 0.186], ["Ga", 0.0087, 0.75, 0.186], ["Ga", 0.2413, 0.5, 0.186], ["Ga", 0.5087, 0.25, 0.186], ["Ga", 0.7413, 0.0, 0.186], ["Ga", 0.5087, 0.75, 0.186], ["Ga", 0.7413, 0.5, 0.186], ["As", 0.125, 0.125, 0.1395], ["Sb", 0.375, 0.375, 0.1395], ["As", 0.125, 0.625, 0.1395], ["Sb", 0.375, 0.875, 0.1395], ["As", 0.625, 0.125, 0.1395], ["Sb", 0.875, 0.375, 0.1395], ["As", 0.625, 0.625, 0.1395], ["Sb", 0.875, 0.875, 0.1395], ["Ga", 0.0079, 0.0035, 0.0896], ["Ga", 0.2351, 0.253, 0.0949], ["Ga", 0.0072, 0.5082, 0.0932], ["Ga", 0.2462, 0.7426, 0.0937], ["Ga", 0.5136, 0.998, 0.0976], ["Ga", 0.7476, 0.2428, 0.0912], ["Ga", 0.5142, 0.4971, 0.0929], ["Ga", 0.7426, 0.7515, 0.0923], ["As", 0.1248, 0.3809, 0.0478], ["Sb", 0.3756, 0.1204, 0.0555], ["As", 0.1455, 0.8772, 0.0478], ["Sb", 0.3834, 0.6226, 0.0458], ["As", 0.6276, 0.3671, 0.0465], ["Sb", 0.8727, 0.1275, 0.0358], ["As", 0.6276, 0.8903, 0.049], ["Sb", 0.8768, 0.6301, 0.0435], ["Ga", 0.9991, 0.2861, 0.9963], ["Ga", 0.2949, 0.9734, 0.0035], ["Ga", 0.9948, 0.7962, 0.0076], ["Ga", 0.2616, 0.4818, 0.0029], ["Ga", 0.4952, 0.2418, 0.0064], ["Ga", 0.6888, 0.0373, 0.9938], ["Ga", 0.504, 0.7733, 0.0066], ["Ga", 0.7704, 0.4624, 0.0032], ["O", 0.4012, 0.8713, 0.9783], ["Al", 0.433, 0.4099, 0.935], ["Al", 0.9845, 0.4148, 0.7882], ["O", 0.8404, 0.6319, 0.6146], ["O", 0.4049, 0.1111, 0.7564], ["O", 0.7191, 0.9563, 0.946], ["O", 0.6077, 0.5878, 0.64], ["O", 0.6301, 0.2155, 0.5796], ["Al", 0.3318, 0.2355, 0.775], ["Al", 0.7397, 0.2819, 0.6108], ["Al", 0.3534, 0.8268, 0.5446], ["O", 0.5667, 0.1308, 0.9706], ["O", 0.4004, 0.4651, 0.8831], ["O", 0.2381, 0.0672, 0.961], ["Al", 0.5973, 0.8992, 0.7137], ["O", 0.2129, 0.8002, 0.6703], ["O", 0.0667, 0.9645, 0.7161], ["O", 0.1556, 0.8487, 0.9198], ["O", 0.2576, 0.3166, 0.54], ["Al", 0.1952, 0.0426, 0.5475], ["O", 0.4073, 0.1801, 0.5766], ["O", 0.7715, 0.9953, 0.6421], ["O", 0.9334, 0.9256, 0.5759], ["O", 0.1517, 0.8535, 0.8275], ["O", 0.0213, 0.4633, 0.9146], ["O", 0.2271, 0.3135, 0.8965], ["Al", 0.3709, 0.9656, 0.7654], ["O", 0.4774, 0.4179, 0.5745], ["Al", 0.7085, 0.4008, 0.7888], ["Al", 0.9154, 0.9635, 0.6275], ["O", 0.2721, 0.3101, 0.7335], ["Al", 0.6535, 0.9129, 0.6277], ["O", 0.5183, 0.4994, 0.9636], ["Al", 0.3001, 0.5763, 0.9025], ["O", 0.6425, 0.5972, 0.5642], ["O", 0.933, 0.9037, 0.9778], ["Al", 0.4991, 0.6163, 0.6785], ["O", 0.8588, 0.0635, 0.7231], ["Al", 0.9859, 0.6143, 0.7193], ["O", 0.3568, 0.2974, 0.6368], ["O", 0.8164, 0.3443, 0.893], ["Al", 0.611, 0.5867, 0.9369], ["Al", 0.5578, 0.6712, 0.5287], ["O", 0.3556, 0.6711, 0.7417], ["Al", 0.4759, 0.4295, 0.8363], ["O", 0.0532, 0.7489, 0.7359], ["O", 0.7651, 0.9856, 0.8142], ["O", 0.5533, 0.9791, 0.5967], ["O", 0.7265, 0.012, 0.5384], ["Al", 0.1273, 0.7733, 0.8735], ["O", 0.3525, 0.9781, 0.8204], ["O", 0.6204, 0.3821, 0.8348], ["Al", 0.651, 0.0923, 0.8256], ["O", 0.0199, 0.4745, 0.7381], ["Al", 0.487, 0.2847, 0.6036], ["Al", 0.6302, 0.6344, 0.8301], ["Al", 0.2075, 0.9934, 0.8311], ["Al", 0.8633, 0.911, 0.9303], ["O", 0.6176, 0.1558, 0.4794], ["O", 0.7454, 0.5254, 0.9513], ["O", 0.1695, 0.0697, 0.8758], ["O", 0.7559, 0.4262, 0.5943], ["O", 0.1033, 0.2586, 0.9539], ["O", 0.1207, 0.0413, 0.7903], ["O", 0.5795, 0.6381, 0.7254], ["O", 0.6176, 0.6077, 0.8836], ["Al", 0.3676, 0.4508, 0.5335], ["O", 0.0282, 0.6129, 0.6644], ["Al", 0.6774, 0.3115, 0.8787], ["O", 0.2023, 0.5839, 0.6177], ["O", 0.7416, 0.7531, 0.8344], ["O", 0.2703, 0.7444, 0.5776], ["O", 0.9582, 0.4044, 0.643], ["O", 0.1866, 0.4281, 0.6821], ["Al", 0.7149, 0.5788, 0.7377], ["Al", 0.5724, 0.3832, 0.6935], ["O", 0.7904, 0.2291, 0.6607], ["Al", 0.6739, 0.1535, 0.5312], ["Al", 0.0037, 0.0913, 0.7026], ["O", 0.3752, 0.2981, 0.9713], ["Al", 0.6612, 0.8538, 0.8046], ["O", 0.5551, 0.7453, 0.8012], ["O", 0.1473, 0.3535, 0.6048], ["O", 0.3716, 0.1748, 0.9043], ["O", 0.8468, 0.3541, 0.8023], ["Al", 0.0964, 0.8916, 0.7706], ["Al", 0.0244, 0.5692, 0.8708], ["O", 0.598, 0.3518, 0.6379], ["Al", 0.8655, 0.4624, 0.9212], ["O", 0.8896, 0.3854, 0.9771], ["O", 0.9198, 0.9687, 0.8866], ["O", 0.5397, 0.8602, 0.8945], ["O", 0.9319, 0.1317, 0.8175], ["O", 0.5588, 0.3072, 0.9132], ["Al", 0.5448, 0.1521, 0.7392], ["Al", 0.6984, 0.6776, 0.6073], ["O", 0.7012, 0.8175, 0.5892], ["O", 0.9494, 0.1029, 0.5171], ["Al", 0.1057, 0.4784, 0.6386], ["O", 0.7151, 0.5536, 0.7932], ["O", 0.5008, 0.2693, 0.7123], ["Al", 0.8688, 0.9834, 0.5322], ["O", 0.4545, 0.8872, 0.7286], ["O", 0.0428, 0.7349, 0.5826], ["O", 0.0641, 0.2921, 0.774], ["O", 0.3214, 0.9674, 0.561], ["O", 0.9719, 0.0884, 0.6478], ["Al", 0.8282, 0.9587, 0.7615], ["O", 0.4486, 0.4732, 0.6871], ["O", 0.5618, 0.964, 0.8126], ["O", 0.1063, 0.9395, 0.5237], ["O", 0.4033, 0.3062, 0.8199], ["Al", 0.9099, 0.9929, 0.8342], ["O", 0.3855, 0.3779, 0.4838], ["O", 0.8946, 0.8574, 0.5019], ["Al", 0.2571, 0.2478, 0.5946], ["Al", 0.1136, 0.3489, 0.7235], ["Al", 0.0778, 0.181, 0.8118], ["O", 0.5529, 0.0861, 0.873], ["Al", 0.966, 0.7053, 0.6278], ["Al", 0.6565, 0.8275, 0.9249], ["O", 0.6319, 0.1807, 0.7813], ["O", 0.2851, 0.4862, 0.9479], ["O", 0.2326, 0.1999, 0.8152], ["O", 0.4688, 0.5639, 0.5096], ["O", 0.6221, 0.0543, 0.705], ["O", 0.9465, 0.9064, 0.7887], ["O", 0.3359, 0.8188, 0.4916], ["Al", 0.4472, 0.0427, 0.5669], ["Al", 0.9519, 0.2494, 0.644], ["O", 0.3533, 0.9435, 0.898], ["O", 0.4914, 0.5487, 0.8067], ["O", 0.1737, 0.6263, 0.8805], ["Al", 0.613, 0.8895, 0.5469], ["O", 0.6204, 0.8259, 0.6683], ["Al", 0.4776, 0.6535, 0.7684], ["O", 0.7083, 0.8731, 0.7502], ["O", 0.1096, 0.7117, 0.5106], ["O", 0.8646, 0.5658, 0.8811], ["Al", 0.2142, 0.9811, 0.9151], ["Al", 0.2574, 0.2163, 0.9418], ["O", 0.0148, 0.352, 0.5165], ["Al", 0.9186, 0.2425, 0.5348], ["Al", 0.327, 0.7905, 0.712], ["Al", 0.021, 0.8206, 0.5373], ["O", 0.1736, 0.1285, 0.5895], ["O", 0.7954, 0.7809, 0.916], ["O", 0.187, 0.1245, 0.4978], ["Al", 0.8733, 0.2525, 0.8461], ["O", 0.0405, 0.5012, 0.8246], ["O", 0.6765, 0.4254, 0.7316], ["O", 0.7364, 0.1872, 0.8565], ["O", 0.5179, 0.9942, 0.5199], ["O", 0.3985, 0.7134, 0.6618], ["O", 0.5983, 0.7289, 0.9619], ["Al", 0.1568, 0.6403, 0.5632], ["O", 0.3788, 0.689, 0.9178], ["O", 0.2511, 0.8852, 0.7492], ["Al", 0.274, 0.7076, 0.6317], ["O", 0.656, 0.7744, 0.5073], ["O", 0.8399, 0.6275, 0.7199], ["O", 0.9642, 0.8385, 0.6541], ["O", 0.228, 0.5209, 0.5379], ["Al", 0.4098, 0.8259, 0.9229], ["O", 0.0226, 0.5137, 0.5757], ["Al", 0.6077, 0.4789, 0.598], ["Al", 0.3289, 0.373, 0.685], ["Al", 0.0822, 0.3325, 0.9031], ["Al", 0.0791, 0.8328, 0.6911], ["Al", 0.1271, 0.409, 0.5535], ["Al", 0.7573, 0.0969, 0.6831], ["Al", 0.4678, 0.9649, 0.858], ["Al", 0.309, 0.243, 0.8591], ["O", 0.8864, 0.2429, 0.5893], ["Al", 0.8426, 0.7077, 0.8709], ["O", 0.0215, 0.2699, 0.8595], ["O", 0.7796, 0.2574, 0.514], ["O", 0.0366, 0.2371, 0.6944], ["O", 0.9891, 0.7241, 0.8679], ["Al", 0.5161, 0.1632, 0.917], ["O", 0.4935, 0.7856, 0.5553], ["Al", 0.8913, 0.488, 0.6037]]}, "structure_after_r2scan": {"lattice_angstrom": [[11.814, 0.0, 0.0], [0.0, 11.814, 0.0], [0.0, 0.0, 31.764]], "sites_fractional": [["Ga", 0.0511, 0.0321, 0.4746], ["Ga", 0.2627, 0.2518, 0.4804], ["Ga", 0.9968, 0.4351, 0.4642], ["Ga", 0.2013, 0.7565, 0.4679], ["Ga", 0.5256, 0.0164, 0.4606], ["Ga", 0.7261, 0.2434, 0.4545], ["Ga", 0.4602, 0.4815, 0.4546], ["Ga", 0.7669, 0.7794, 0.4694], ["As", 0.1408, 0.3588, 0.4189], ["Sb", 0.3694, 0.1254, 0.4216], ["As", 0.1117, 0.8855, 0.418], ["Sb", 0.3495, 0.6374, 0.4167], ["As", 0.6164, 0.3838, 0.416], ["Sb", 0.8861, 0.1237, 0.419], ["As", 0.6391, 0.8807, 0.4172], ["Sb", 0.8752, 0.6112, 0.429], ["Ga", 0.0115, 0.2496, 0.3712], ["Ga", 0.2402, 0.9994, 0.3731], ["Ga", 0.0042, 0.7457, 0.3749], ["Ga", 0.2387, 0.4993, 0.3705], ["Ga", 0.5036, 0.245, 0.3727], ["Ga", 0.747, 0.0062, 0.3707], ["Ga", 0.5081, 0.7502, 0.374], ["Ga", 0.7419, 0.5038, 0.3728], ["As", 0.125, 0.125, 0.3254], ["Sb", 0.375, 0.375, 0.3254], ["As", 0.125, 0.625, 0.3254], ["Sb", 0.375, 0.875, 0.3254], ["As", 0.625, 0.125, 0.3254], ["Sb", 0.875, 0.375, 0.3254], ["As", 0.625, 0.625, 0.3254], ["Sb", 0.875, 0.875, 0.3254], ["Ga", 0.0087, 0.0, 0.2789], ["Ga", 0.2413, 0.25, 0.2789], ["Ga", 0.0087, 0.5, 0.2789], ["Ga", 0.2413, 0.75, 0.2789], ["Ga", 0.5087, 0.0, 0.2789], ["Ga", 0.7413, 0.25, 0.2789], ["Ga", 0.5087, 0.5, 0.2789], ["Ga", 0.7413, 0.75, 0.2789], ["As", 0.125, 0.375, 0.2324], ["Sb", 0.375, 0.125, 0.2324], ["As", 0.125, 0.875, 0.2324], ["Sb", 0.375, 0.625, 0.2324], ["As", 0.625, 0.375, 0.2324], ["Sb", 0.875, 0.125, 0.2324], ["As", 0.625, 0.875, 0.2324], ["Sb", 0.875, 0.625, 0.2324], ["Ga", 0.0087, 0.25, 0.186], ["Ga", 0.2413, 0.0, 0.186], ["Ga", 0.0087, 0.75, 0.186], ["Ga", 0.2413, 0.5, 0.186], ["Ga", 0.5087, 0.25, 0.186], ["Ga", 0.7413, 0.0, 0.186], ["Ga", 0.5087, 0.75, 0.186], ["Ga", 0.7413, 0.5, 0.186], ["As", 0.125, 0.125, 0.1395], ["Sb", 0.375, 0.375, 0.1395], ["As", 0.125, 0.625, 0.1395], ["Sb", 0.375, 0.875, 0.1395], ["As", 0.625, 0.125, 0.1395], ["Sb", 0.875, 0.375, 0.1395], ["As", 0.625, 0.625, 0.1395], ["Sb", 0.875, 0.875, 0.1395], ["Ga", 0.0053, 0.0038, 0.0893], ["Ga", 0.2343, 0.2514, 0.0946], ["Ga", 0.0071, 0.5085, 0.0925], ["Ga", 0.2464, 0.7402, 0.0931], ["Ga", 0.5129, 0.9984, 0.0971], ["Ga", 0.7455, 0.2426, 0.0909], ["Ga", 0.5123, 0.4988, 0.0927], ["Ga", 0.7434, 0.7502, 0.0915], ["As", 0.1194, 0.3739, 0.0474], ["Sb", 0.3721, 0.1175, 0.0543], ["As", 0.1414, 0.8761, 0.0476], ["Sb", 0.377, 0.6142, 0.0439], ["As", 0.6226, 0.366, 0.046], ["Sb", 0.8646, 0.123, 0.0351], ["As", 0.6224, 0.8862, 0.0477], ["Sb", 0.8766, 0.6285, 0.0413], ["Ga", 0.988, 0.2819, 0.9961], ["Ga", 0.2889, 0.9705, 0.0028], ["Ga", 0.992, 0.7979, 0.0052], ["Ga", 0.263, 0.4608, 0.0013], ["Ga", 0.4883, 0.2422, 0.0051], ["Ga", 0.6796, 0.033, 0.9924], ["Ga", 0.4953, 0.7679, 0.0061], ["Ga", 0.765, 0.4619, 0.0025], ["O", 0.3922, 0.8658, 0.9774], ["Al", 0.4199, 0.4059, 0.9327], ["Al", 0.9716, 0.4066, 0.7866], ["O", 0.8294, 0.6226, 0.6118], ["O", 0.3876, 0.1018, 0.7547], ["O", 0.7071, 0.9521, 0.9443], ["O", 0.5943, 0.5798, 0.6374], ["O", 0.6176, 0.2072, 0.5769], ["Al", 0.3163, 0.2253, 0.775], ["Al", 0.7257, 0.2733, 0.609], ["Al", 0.3414, 0.8186, 0.5439], ["O", 0.557, 0.1289, 0.9692], ["O", 0.3859, 0.4586, 0.8808], ["O", 0.2265, 0.0615, 0.9607], ["Al", 0.5805, 0.8902, 0.7124], ["O", 0.1976, 0.7906, 0.6692], ["O", 0.052, 0.9566, 0.715], ["O", 0.1373, 0.8412, 0.9202], ["O", 0.246, 0.3097, 0.5374], ["Al", 0.1848, 0.0353, 0.5451], ["O", 0.3944, 0.1734, 0.5739], ["O", 0.7581, 0.9855, 0.6406], ["O", 0.9231, 0.9174, 0.5748], ["O", 0.1371, 0.8457, 0.8271], ["O", 0.0078, 0.4563, 0.9126], ["O", 0.2133, 0.3077, 0.8957], ["Al", 0.3539, 0.9563, 0.7643], ["O", 0.4656, 0.4101, 0.5723], ["Al", 0.6963, 0.3949, 0.7874], ["Al", 0.9024, 0.9542, 0.6266], ["O", 0.2583, 0.2983, 0.7328], ["Al", 0.6392, 0.9034, 0.6266], ["O", 0.5071, 0.4919, 0.9617], ["Al", 0.2853, 0.5708, 0.9008], ["O", 0.6324, 0.5888, 0.5617], ["O", 0.9219, 0.9018, 0.9762], ["Al", 0.4862, 0.6068, 0.6763], ["O", 0.8429, 0.0535, 0.7211], ["Al", 0.9715, 0.6042, 0.7176], ["O", 0.3442, 0.2883, 0.6349], ["O", 0.8019, 0.3364, 0.8917], ["Al", 0.6003, 0.5799, 0.9356], ["Al", 0.5465, 0.6646, 0.5273], ["O", 0.339, 0.6627, 0.7414], ["Al", 0.4627, 0.4215, 0.8346], ["O", 0.0374, 0.7387, 0.7341], ["O", 0.7503, 0.9784, 0.8123], ["O", 0.5417, 0.9708, 0.5947], ["O", 0.7157, 0.0028, 0.536], ["Al", 0.1114, 0.7662, 0.8734], ["O", 0.3373, 0.9694, 0.8193], ["O", 0.6071, 0.374, 0.8328], ["Al", 0.635, 0.084, 0.8239], ["O", 0.0067, 0.4646, 0.7361], ["Al", 0.4738, 0.2769, 0.6018], ["Al", 0.6162, 0.6261, 0.8285], ["Al", 0.1929, 0.9854, 0.8313], ["Al", 0.8512, 0.9054, 0.9288], ["O", 0.6122, 0.1467, 0.4758], ["O", 0.735, 0.5204, 0.9502], ["O", 0.1536, 0.0603, 0.8761], ["O", 0.7437, 0.4169, 0.5919], ["O", 0.0908, 0.2527, 0.9531], ["O", 0.1077, 0.0337, 0.7899], ["O", 0.5645, 0.6285, 0.7236], ["O", 0.6054, 0.5987, 0.8821], ["Al", 0.3561, 0.4442, 0.5317], ["O", 0.0149, 0.601, 0.6626], ["Al", 0.6633, 0.3042, 0.8771], ["O", 0.1868, 0.5746, 0.6155], ["O", 0.7274, 0.7453, 0.8331], ["O", 0.2577, 0.7353, 0.5762], ["O", 0.9474, 0.3943, 0.6399], ["O", 0.1756, 0.4154, 0.6807], ["Al", 0.7003, 0.5706, 0.7358], ["Al", 0.5591, 0.3734, 0.6918], ["O", 0.7758, 0.2192, 0.6587], ["Al", 0.6621, 0.1439, 0.529], ["Al", 0.9885, 0.0831, 0.7016], ["O", 0.3593, 0.2984, 0.9719], ["Al", 0.6461, 0.8451, 0.8034], ["O", 0.5414, 0.7361, 0.7992], ["O", 0.1366, 0.3474, 0.6022], ["O", 0.3583, 0.1707, 0.9046], ["O", 0.8337, 0.346, 0.8006], ["Al", 0.0821, 0.8843, 0.77], ["Al", 0.0098, 0.5622, 0.869], ["O", 0.5856, 0.3433, 0.6358], ["Al", 0.8523, 0.4549, 0.9197], ["O", 0.8792, 0.3799, 0.9754], ["O", 0.9055, 0.9619, 0.8846], ["O", 0.527, 0.8548, 0.8935], ["O", 0.9179, 0.1245, 0.8158], ["O", 0.5439, 0.301, 0.9112], ["Al", 0.527, 0.1425, 0.7369], ["Al", 0.6875, 0.6682, 0.6053], ["O", 0.6885, 0.809, 0.5877], ["O", 0.9375, 0.0948, 0.5154], ["Al", 0.0946, 0.4675, 0.6381], ["O", 0.7023, 0.5469, 0.7912], ["O", 0.4841, 0.2592, 0.7089], ["Al", 0.8584, 0.9753, 0.5314], ["O", 0.4375, 0.8791, 0.727], ["O", 0.0305, 0.7255, 0.5809], ["O", 0.052, 0.2839, 0.7733], ["O", 0.3107, 0.9602, 0.5588], ["O", 0.9586, 0.0794, 0.6466], ["Al", 0.8125, 0.9496, 0.7599], ["O", 0.436, 0.4636, 0.685], ["O", 0.547, 0.9545, 0.8119], ["O", 0.0954, 0.9321, 0.5215], ["O", 0.39, 0.2978, 0.8188], ["Al", 0.8949, 0.986, 0.8324], ["O", 0.3765, 0.3715, 0.4818], ["O", 0.8846, 0.8499, 0.5006], ["Al", 0.245, 0.2407, 0.5927], ["Al", 0.1013, 0.3391, 0.7225], ["Al", 0.0641, 0.1733, 0.8114], ["O", 0.536, 0.0803, 0.8712], ["Al", 0.9541, 0.6955, 0.6265], ["Al", 0.6441, 0.8229, 0.924], ["O", 0.6141, 0.1689, 0.779], ["O", 0.2744, 0.4826, 0.9462], ["O", 0.2189, 0.1912, 0.8158], ["O", 0.4565, 0.5582, 0.5079], ["O", 0.6052, 0.0453, 0.7024], ["O", 0.9319, 0.8995, 0.787], ["O", 0.3264, 0.8128, 0.4906], ["Al", 0.4361, 0.036, 0.5652], ["Al", 0.9369, 0.2398, 0.6429], ["O", 0.3378, 0.9354, 0.8972], ["O", 0.4791, 0.5393, 0.8047], ["O", 0.1582, 0.6195, 0.8791], ["Al", 0.6018, 0.8828, 0.5455], ["O", 0.6031, 0.8175, 0.6669], ["Al", 0.4624, 0.6445, 0.7668], ["O", 0.6923, 0.8649, 0.7486], ["O", 0.098, 0.7047, 0.5086], ["O", 0.8506, 0.5579, 0.8793], ["Al", 0.199, 0.9727, 0.9156], ["Al", 0.2433, 0.211, 0.9416], ["O", 0.0043, 0.3408, 0.5133], ["Al", 0.9071, 0.2337, 0.5338], ["Al", 0.3106, 0.7805, 0.7112], ["Al", 0.0108, 0.8135, 0.5364], ["O", 0.1609, 0.1222, 0.5865], ["O", 0.7826, 0.7752, 0.9149], ["O", 0.1772, 0.1162, 0.4949], ["Al", 0.8592, 0.2445, 0.8448], ["O", 0.026, 0.4947, 0.8226], ["O", 0.6621, 0.4161, 0.7302], ["O", 0.7213, 0.1797, 0.8543], ["O", 0.5092, 0.9904, 0.518], ["O", 0.3828, 0.702, 0.6606], ["O", 0.586, 0.7228, 0.9603], ["Al", 0.1435, 0.6312, 0.5614], ["O", 0.3644, 0.6843, 0.9146], ["O", 0.2344, 0.876, 0.7481], ["Al", 0.2584, 0.6979, 0.6306], ["O", 0.6434, 0.7681, 0.505], ["O", 0.8253, 0.6162, 0.7168], ["O", 0.9511, 0.8289, 0.6526], ["O", 0.216, 0.5137, 0.5352], ["Al", 0.3983, 0.8193, 0.9222], ["O", 0.0072, 0.5044, 0.5705], ["Al", 0.5959, 0.4705, 0.5958], ["Al", 0.3186, 0.3595, 0.6845], ["Al", 0.0685, 0.3252, 0.9023], ["Al", 0.0645, 0.8248, 0.6904], ["Al", 0.1153, 0.4017, 0.5512], ["Al", 0.7415, 0.0875, 0.6815], ["Al", 0.4525, 0.9573, 0.857], ["Al", 0.2968, 0.2382, 0.8589], ["O", 0.8727, 0.2329, 0.5878], ["Al", 0.8276, 0.7, 0.8699], ["O", 0.0073, 0.2618, 0.8587], ["O", 0.7689, 0.2494, 0.5123], ["O", 0.0216, 0.2287, 0.6933], ["O", 0.974, 0.717, 0.8661], ["Al", 0.5033, 0.1564, 0.9158], ["O", 0.4821, 0.7788, 0.5536], ["Al", 0.8798, 0.4786, 0.6008]]}, "definitions": "The barrier for holes is the channel's valence edge less the insulator's, and that for electrons is the insulator's conduction edge less the channel's. By our own rule, the glass's valence edge passes over one filled level for every 20 anions, which in oxides usually puts it 0.2 to 0.7 eV under the highest, and with nitrogen can put it further. Its conduction edge passes over up to as many empty levels that are spread over fewer than ten atoms.", "run_times": ["r²SCAN and HSE06 on the channel's crystal in our DFT code (8 atoms): 91 s on 16 vCPUs (AMD EPYC).", "melt, quench and vibrations of the glass with PET-MAD, 6 runs (125 atoms): 1,840 to 2,189 s each on 4 vCPUs (Intel Xeon).", "r²SCAN relaxation of the glass in our DFT code, 6 runs (125 atoms): 111 to 282 s each on 16 vCPUs (AMD EPYC, Intel Xeon).", "levels of the glass in our DFT code, once with HSE06 and twice with dielectric-dependent PBE0, 6 runs (125 atoms): 141 to 354 s each on 16 vCPUs (AMD EPYC, Intel Xeon).", "melt and quench of the insulator on the channel with PET-MAD, 10 runs (270 atoms): 1,065 to 2,149 s each on 16 vCPUs (AMD EPYC, Intel Xeon).", "r²SCAN relaxation of the stack in our DFT code, 10 runs (270 atoms): 179 to 765 s each on 16 vCPUs (AMD EPYC, Intel Xeon)."]}